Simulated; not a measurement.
{"formula": "CdGeN2", "space_group": "I-42d", "property": "Raman spectrum", "method": {"name": "harmonic modes at Γ, from force constants, Born charges and Raman tensors by perturbation theory in r²SCAN, with Placzek's formula for a powder's areas at 532 nm and 300 K, off resonance", "program": "The DFT code, with our own scripts for the modes, their symmetries and their areas", "known_error": "In our tests on 40 insulators, half of 110 measured Raman lines were met within 1.4%, and nine in ten within 7%; the line of largest area was the one that is measured strongest in 8 of 10 crystals (whose spectra we took from memory), and no efficiency was set against a measured one."}, "notes": ["Strongest means of largest area. Widths aren't calculated, and a narrow line may stand taller.", "Only a few kinds of bond are examined in naming a mode's motion, so it may also stretch others.", "Stability away from Γ wasn't calculated.", "The remaining notes are on the crystal's structure and ground state.", "The gap in r²SCAN is typically 20 to 30% too narrow, by our tests."], "caution": "Some of these results are doubtful; see the notes after them.", "structure": {"cell": {"a": 4.92, "c": 8.624}, "sites": [["Cd", "4a", 0, 0, 0], ["Ge", "4b", 0, 0, 0.5], ["N", "8d", 0.3186, 0.25, 0.125]], "relaxed_in": "r²SCAN", "starting_structure": "a calculated one from the Materials Project"}, "values": {"lines_allowed_by_symmetry": 13, "strongest_line_cm-1": 571, "strongest_line_percent_of_area": 75, "strongest_line_efficiency_1e-9_per_cm_per_sr": 290, "total_efficiency_1e-9_per_cm_per_sr": 390, "lines": [{"frequency_cm-1": 118, "symmetry": "B1", "area_percent_of_strongest": "<1", "kinetic_energy_and_motion": "Cd 96%"}, {"frequency_cm-1": 120, "symmetry": "E", "area_percent_of_strongest": "<1", "kinetic_energy_and_motion": "Cd 92%"}, {"frequency_cm-1": 134, "symmetry": "B2", "area_percent_of_strongest": 6, "kinetic_energy_and_motion": "Cd 46%, Ge 45%"}, {"frequency_cm-1": 188, "symmetry": "E", "area_percent_of_strongest": "<1", "kinetic_energy_and_motion": "Ge 49%, Cd 43%"}, {"frequency_cm-1": 287, "symmetry": "E", "area_percent_of_strongest": 2, "kinetic_energy_and_motion": "Ge 87%"}, {"frequency_cm-1": 331, "symmetry": "B1", "area_percent_of_strongest": 2, "kinetic_energy_and_motion": "Ge 94%"}, {"frequency_cm-1": 400, "symmetry": "E", "area_percent_of_strongest": "<1", "kinetic_energy_and_motion": "N 93%"}, {"frequency_cm-1": 417, "symmetry": "B2", "area_percent_of_strongest": 1, "kinetic_energy_and_motion": "N 86%"}, {"frequency_cm-1": 553, "symmetry": "E", "area_percent_of_strongest": 15, "kinetic_energy_and_motion": "N 81%, Ge 19%; stretches Ge–N"}, {"frequency_cm-1": 571, "symmetry": "A1", "area_percent_of_strongest": 100, "kinetic_energy_and_motion": "N 100%"}, {"frequency_cm-1": 609, "symmetry": "B1", "area_percent_of_strongest": 3, "kinetic_energy_and_motion": "N 97%"}, {"frequency_cm-1": 739, "symmetry": "E", "area_percent_of_strongest": 2, "kinetic_energy_and_motion": "N 93%; stretches Ge–N"}, {"frequency_cm-1": 741, "symmetry": "B2", "area_percent_of_strongest": "<1", "kinetic_energy_and_motion": "N 92%; stretches Ge–N"}], "optical_modes_by_where_symmetry_allows_them": {"Raman": "A1 + 3B1", "Raman and infrared": "3B2 + 6E", "neither Raman nor infrared": "2A2"}, "mean_electronic_permittivity": 6.28}, "ground_state": {"method": "r²SCAN", "program": "dft", "energy_above_hull_meV_per_atom": 10, "magnetic_order": "none"}, "notes_on_the_results": {"notes": ["In the vibration at 571 cm⁻¹, with the largest move of an atom taken as 0.1 Å, the first-order changes of length include +0.05 Å for Ge–N (1.86 Å long) and −0.07 Å for Cd–N (2.27 Å long).", "With a least direct gap of only 1.23 eV in r²SCAN, the Raman strengths are rough, and in our test a gap of 1.2 eV gave ZnO the wrong strongest line. They grow fast as a gap narrows, so any error in the gap shows in them, and a laser of 2.33 eV that is near the real gap, or above it, gives other strengths, by resonance.", "Polar modes are given at their transverse frequencies, with only the Raman area that is scattered within about 15 cm⁻¹ of those. Their longitudinal and oblique waves scatter at other frequencies, up to 809 cm⁻¹, and are left out of the lines, the total and the shares.", "The remaining notes are on the crystal's structure and ground state.", "The crystal lies 10 meV per atom above another structure of this formula, one from the Materials Project in space group Pna2_1."]}, "run_times": {"this_property": ["r²SCAN DFPT Γ-point phonons, permittivity and Born charges with their ground state (8 atoms, 200 k-points, 600-point k-mesh for the density and further k-points of its own for the field's response): 42 s on 16 vCPUs (AMD EPYC).", "r²SCAN DFPT Raman tensors and χ⁽²⁾ with their ground state (8 atoms, 5×5×5 k-mesh, 11×11×11 k-mesh for the density and further k-points of its own for the field's response): 6.5 min on 16 vCPUs (AMD EPYC).", "Together these used 1.9 vCPU-hours."]}}